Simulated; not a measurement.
{"formula": "Ca4Al6O12S", "space_group": "I-43m", "property": "electronic permittivity and Born charges", "method": {"name": "HSE06 perturbation theory, with the ions held, on the structure from r²SCAN", "program": "dft", "known_error": "In our tests of HSE06 on 19 crystals without moments, the electronic permittivity was typically 2% from the measured one, and at worst 35% too low."}, "notes": ["The indices and the reflectance, at normal incidence, hold well below the gap and above the vibrations, and the polarisability is by Clausius and Mossotti's relation.", "Tensors have x along a and y in the plane of a and b, and a Born tensor is that of the atom at its site's listed position, with a row for each direction of the field.", "The structure's stability wasn't tested in HSE06.", "The remaining notes are on the crystal's structure and ground state.", "The gap in r²SCAN is typically 20 to 30% too narrow, by our tests."], "values": {"electronic_permittivity": 2.58, "refractive_index": 1.61, "principal_refractive_indices": [1.606, 1.606, 1.606], "birefringence": 0.0, "reflectance_below_the_gap": 0.054, "electronic_polarisability_Å3_per_formula_unit": 30.2, "electronic_permittivity_tensor": [[2.58, 0, 0], [0, 2.58, 0], [0, 0, 2.58]], "born_charges_e": [{"site": "Ca", "mean": 2.19, "tensor": [[2.19, -0.01, -0.01], [-0.01, 2.19, -0.01], [-0.01, -0.01, 2.19]]}, {"site": "Al", "mean": 2.5, "tensor": [[2.46, 0, 0], [0, 2.52, -0.01], [0, 0.01, 2.52]]}, {"site": "O", "mean": -1.83, "tensor": [[-1.79, 0.49, 0.04], [0.49, -1.79, 0.04], [0.05, 0.05, -1.91]]}, {"site": "S", "mean": -1.83}]}, "structure": {"cell": {"a": 9.023}, "sites": [["Ca", "8c", 0.1777, 0.1777, 0.1777], ["Al", "12d", 0.25, 0.5, 0], ["O", "24g", 0.1461, 0.1461, 0.4253], ["S", "2a", 0, 0, 0]], "relaxed_in": "r²SCAN", "starting_structure": "a calculated one from the Materials Project"}, "ground_state": {"method": "r²SCAN", "program": "dft", "energy_above_hull_meV_per_atom": 11, "magnetic_order": "none"}, "run_times": {"this_property": ["HSE06 single point (23 atoms, 2×2×2 k-mesh): 12 s on 16 vCPUs (AMD EPYC).", "HSE06 DFPT permittivity and Born charges with their ground state (23 atoms, 2×2×2 k-mesh): 60 s on 16 vCPUs (AMD EPYC).", "Together these used 19 vCPU-minutes."]}}